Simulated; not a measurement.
{"series": "Fluorite oxides with 2 Gd on cation sites and 1 anion vacancy, in a cell of 32 formula units, as a (001) film at -2% strain", "what_changes": "the host", "about": "These values are gathered from the members' own records, and the series may have further members that aren't given here. A pair of members is compared in the methods that have both. The methods disagree on it if two put it in opposite orders, each by more than any stated margin, and it's otherwise too close to tell if one is within that margin. Signs are counted likewise. A percentage is null where the mean size is within the margin. Agreement between methods doesn't show that they're right.", "quantities": [{"quantity": "the monoclinic (P2₁/c) phase's energy over that of the polar phase in the film's named orientation, in meV per formula unit", "methods_and_checks": ["DFT, from structures that the learned potential PET-MAD proposed. Each semilocal functional has its own relaxations, and any other method is a single point on those of r²SCAN+rVV10. A film is a bulk cell, strained from its own composition's stress-free polar phase. This phase takes its lowest orientation on that plane in r²SCAN+rVV10, while the polar one that it's set against isn't turned. The other methods mostly keep that orientation, which needn't be their lowest. The nearest checks against measurements follow, for r²SCAN+rVV10. The tetragonal phase's energy over the monoclinic's at 0 K, against the heats of that change in hot HfO2 and ZrO2: 28% too high on 2 values (mark 30%); the change is 98% off. This missed our marks. Whether the dopants with which one lab found a high remanent polarisation (Y, La, Sr, Ba, Nd, Sm and Er) favour polar over monoclinic HfO2, at 6.25%, more than those with a low one (Al, Ga, In, Mg, Co and Ni): 42 of 42 pairs go the right way. This met our marks. The order within either group wasn't tested. Which way HfO2's phases move with more Y, Sr, Ba, Mg or Ce, against experiment: 5 of 6 go the right way. This met our marks. The wrong one is Mg's."], "members": [{"member": "Hf0.5Zr0.5O2", "r²SCAN+rVV10": -7.9, "r²SCAN": -25.4, "PBEsol": -25.5, "LDA": -11.2, "HSE06": -33.4}, {"member": "HfO2", "r²SCAN+rVV10": -12.0, "r²SCAN": -29.8, "PBEsol": -29.4, "LDA": -16.3, "HSE06": -35.4}, {"member": "ZrO2", "r²SCAN+rVV10": -5.4, "r²SCAN": -22.0, "PBEsol": -22.4, "LDA": -4.6, "HSE06": -31.0}], "agreement": {"margin": 2.0, "all methods": {"on_each_member's_sign": {"agree": 3, "disagree": 0}, "on_each_pair's_order": {"agree": 2, "disagree": 0, "too_close_to_tell": 1}}, "r²SCAN against r²SCAN+rVV10": {"on_each_member's_sign": {"agree": 3, "disagree": 0}, "on_each_pair's_order": {"agree": 3, "disagree": 0}, "mean_difference": -17.3, "mean_absolute_difference_as_percent_of_the_mean_size": 205.1, "mean_absolute_difference_in_changes_between_members_as_percent_of_their_mean_size": 18.2}, "PBEsol against r²SCAN+rVV10": {"on_each_member's_sign": {"agree": 3, "disagree": 0}, "on_each_pair's_order": {"agree": 3, "disagree": 0}, "mean_difference": -17.3, "mean_absolute_difference_as_percent_of_the_mean_size": 205.5, "mean_absolute_difference_in_changes_between_members_as_percent_of_their_mean_size": 9.1}, "LDA against r²SCAN+rVV10": {"on_each_member's_sign": {"agree": 3, "disagree": 0}, "on_each_pair's_order": {"agree": 3, "disagree": 0}, "mean_difference": -2.27, "mean_absolute_difference_as_percent_of_the_mean_size": 33.2, "mean_absolute_difference_in_changes_between_members_as_percent_of_their_mean_size": 77.3}, "HSE06 against r²SCAN+rVV10": {"on_each_member's_sign": {"agree": 3, "disagree": 0}, "on_each_pair's_order": {"agree": 2, "disagree": 0, "too_close_to_tell": 1}, "mean_difference": -24.8, "mean_absolute_difference_as_percent_of_the_mean_size": 294.5, "mean_absolute_difference_in_changes_between_members_as_percent_of_their_mean_size": 33.3}}}, {"quantity": "the tetragonal (P4₂/nmc) phase's energy over that of the polar phase in the film's named orientation, in meV per formula unit", "methods_and_checks": ["DFT, from structures that the learned potential PET-MAD proposed. Each semilocal functional has its own relaxations, and any other method is a single point on those of r²SCAN+rVV10. A film is a bulk cell, strained from its own composition's stress-free polar phase. This phase takes its lowest orientation on that plane in r²SCAN+rVV10, while the polar one that it's set against isn't turned. The other methods mostly keep that orientation, which needn't be their lowest. The nearest checks against measurements follow, for r²SCAN+rVV10. The tetragonal phase's energy over the monoclinic's at 0 K, against the heats of that change in hot HfO2 and ZrO2: 28% too high on 2 values (mark 30%); the change is 98% off. This missed our marks. Whether the dopants with which one lab found a high remanent polarisation (Y, La, Sr, Ba, Nd, Sm and Er) favour polar over monoclinic HfO2, at 6.25%, more than those with a low one (Al, Ga, In, Mg, Co and Ni): 42 of 42 pairs go the right way. This met our marks. The order within either group wasn't tested. Which way HfO2's phases move with more Y, Sr, Ba, Mg or Ce, against experiment: 5 of 6 go the right way. This met our marks. The wrong one is Mg's."], "members": [{"member": "Hf0.5Zr0.5O2", "note": "Its own record lists a doubt. Of the Hf and Zr that could have eight bonds in the tetragonal cell, fewer keep them in r²SCAN (61%) than in r²SCAN+rVV10 (88%). So that cell has distorted there, and part of the difference between the functionals is one of structure.", "r²SCAN+rVV10": 8.2, "PBEsol": 6.2, "LDA": -12.1, "HSE06": 7.7}, {"member": "HfO2", "r²SCAN+rVV10": 34.5, "r²SCAN": 39.5, "PBEsol": 29.3, "LDA": 15.9, "HSE06": 27.2}, {"member": "ZrO2", "r²SCAN+rVV10": -15.3, "r²SCAN": -7.1, "PBEsol": -15.7, "LDA": -37.6, "HSE06": -7.2}]}, {"quantity": "the best-oriented polar phase's energy over that of the polar phase in the film's named orientation, in meV per formula unit", "methods_and_checks": ["DFT, from structures that the learned potential PET-MAD proposed. Each semilocal functional has its own relaxations, and any other method is a single point on those of r²SCAN+rVV10. A film is a bulk cell, strained from its own composition's stress-free polar phase. This phase takes its lowest orientation on that plane in r²SCAN+rVV10, while the polar one that it's set against isn't turned. The other methods mostly keep that orientation, which needn't be their lowest. The nearest checks against measurements follow, for r²SCAN+rVV10. The tetragonal phase's energy over the monoclinic's at 0 K, against the heats of that change in hot HfO2 and ZrO2: 28% too high on 2 values (mark 30%); the change is 98% off. This missed our marks. Whether the dopants with which one lab found a high remanent polarisation (Y, La, Sr, Ba, Nd, Sm and Er) favour polar over monoclinic HfO2, at 6.25%, more than those with a low one (Al, Ga, In, Mg, Co and Ni): 42 of 42 pairs go the right way. This met our marks. The order within either group wasn't tested. Which way HfO2's phases move with more Y, Sr, Ba, Mg or Ce, against experiment: 5 of 6 go the right way. This met our marks. The wrong one is Mg's."], "members": [{"member": "Hf0.5Zr0.5O2", "r²SCAN+rVV10": -23.9, "r²SCAN": -22.9, "PBEsol": -23.1, "LDA": -24.5, "HSE06": -27.4}, {"member": "HfO2", "r²SCAN+rVV10": -24.3, "r²SCAN": -23.3, "PBEsol": -23.3, "LDA": -24.7, "HSE06": -33.9}, {"member": "ZrO2", "r²SCAN+rVV10": -25.3, "r²SCAN": -24.3, "PBEsol": -24.0, "LDA": -23.8, "HSE06": -22.5}], "agreement": {"margin": 2.0, "all methods": {"on_each_member's_sign": {"agree": 3, "disagree": 0}, "on_each_pair's_order": {"agree": 0, "disagree": 0, "too_close_to_tell": 3}}, "r²SCAN against r²SCAN+rVV10": {"on_each_member's_sign": {"agree": 3, "disagree": 0}, "on_each_pair's_order": {"agree": 0, "disagree": 0, "too_close_to_tell": 3}, "mean_difference": 1.0, "mean_absolute_difference_as_percent_of_the_mean_size": 4.1, "mean_absolute_difference_in_changes_between_members_as_percent_of_their_mean_size": null}, "PBEsol against r²SCAN+rVV10": {"on_each_member's_sign": {"agree": 3, "disagree": 0}, "on_each_pair's_order": {"agree": 0, "disagree": 0, "too_close_to_tell": 3}, "mean_difference": 1.03, "mean_absolute_difference_as_percent_of_the_mean_size": 4.2, "mean_absolute_difference_in_changes_between_members_as_percent_of_their_mean_size": null}, "LDA against r²SCAN+rVV10": {"on_each_member's_sign": {"agree": 3, "disagree": 0}, "on_each_pair's_order": {"agree": 0, "disagree": 0, "too_close_to_tell": 3}, "mean_difference": 0.167, "mean_absolute_difference_as_percent_of_the_mean_size": 3.4, "mean_absolute_difference_in_changes_between_members_as_percent_of_their_mean_size": null}, "HSE06 against r²SCAN+rVV10": {"on_each_member's_sign": {"agree": 3, "disagree": 0}, "on_each_pair's_order": {"agree": 0, "disagree": 0, "too_close_to_tell": 3}, "mean_difference": -3.43, "mean_absolute_difference_as_percent_of_the_mean_size": 21.6, "mean_absolute_difference_in_changes_between_members_as_percent_of_their_mean_size": null}}}, {"quantity": "the polar phase's gap, in eV", "methods_and_checks": ["DFT, from structures that the learned potential PET-MAD proposed. Each semilocal functional has its own relaxations, and any other method is a single point on those of r²SCAN+rVV10. A film is a bulk cell, strained from its own composition's stress-free polar phase. The gap counts a defect's level. The nearest checks against measurements follow. The HSE06 gap, against a film of Hf0.5Zr0.5O2: 6% too high on 1 value (mark 10%). This met our marks."], "members": [{"member": "Hf0.5Zr0.5O2", "r²SCAN+rVV10": 3.79, "r²SCAN": 3.86, "PBEsol": 3.37, "LDA": 3.33, "HSE06": 4.89}, {"member": "HfO2", "r²SCAN+rVV10": 3.79, "r²SCAN": 3.87, "PBEsol": 3.37, "LDA": 3.33, "HSE06": 4.89}, {"member": "ZrO2", "r²SCAN+rVV10": 4.04, "r²SCAN": 4.06, "PBEsol": 3.56, "LDA": 3.73, "HSE06": 5.14}], "agreement": {"margin": 0.03, "all methods": {"on_each_member's_sign": {"agree": 3, "disagree": 0}, "on_each_pair's_order": {"agree": 2, "disagree": 0, "too_close_to_tell": 1}}, "r²SCAN against r²SCAN+rVV10": {"on_each_member's_sign": {"agree": 3, "disagree": 0}, "on_each_pair's_order": {"agree": 2, "disagree": 0, "too_close_to_tell": 1}, "mean_difference": 0.0567, "mean_absolute_difference_as_percent_of_the_mean_size": 1.5, "mean_absolute_difference_in_changes_between_members_as_percent_of_their_mean_size": 24.0}, "PBEsol against r²SCAN+rVV10": {"on_each_member's_sign": {"agree": 3, "disagree": 0}, "on_each_pair's_order": {"agree": 2, "disagree": 0, "too_close_to_tell": 1}, "mean_difference": -0.44, "mean_absolute_difference_as_percent_of_the_mean_size": 11.4, "mean_absolute_difference_in_changes_between_members_as_percent_of_their_mean_size": 24.0}, "LDA against r²SCAN+rVV10": {"on_each_member's_sign": {"agree": 3, "disagree": 0}, "on_each_pair's_order": {"agree": 2, "disagree": 0, "too_close_to_tell": 1}, "mean_difference": -0.41, "mean_absolute_difference_as_percent_of_the_mean_size": 10.6, "mean_absolute_difference_in_changes_between_members_as_percent_of_their_mean_size": 60.0}, "HSE06 against r²SCAN+rVV10": {"on_each_member's_sign": {"agree": 3, "disagree": 0}, "on_each_pair's_order": {"agree": 2, "disagree": 0, "too_close_to_tell": 1}, "mean_difference": 1.1, "mean_absolute_difference_as_percent_of_the_mean_size": 28.4, "mean_absolute_difference_in_changes_between_members_as_percent_of_their_mean_size": 0.0}}}, {"quantity": "the barrier to uniform reversal by the tetragonal structure, in meV per formula unit", "methods_and_checks": ["DFT, from structures that the learned potential PET-MAD proposed. Each semilocal functional has its own relaxations, and any other method is a single point on those of r²SCAN+rVV10. A film is a bulk cell, strained from its own composition's stress-free polar phase. A barrier is its top over the starting state, so it leaves out the larger climb from any lower structure on the way. Barriers have no measured values. The nearest checks against measurements follow, for r²SCAN+rVV10. The steepest slope of a uniform reversal's energy against its polarisation, on the route where it's least, against the coercive fields along c of (111) HfO2 films with Ce, Y or Zr: 7.7 times as large on 5 values (mark 50%). This missed our marks. Films switch by nuclei and moving walls."], "members": [{"member": "Hf0.5Zr0.5O2", "r²SCAN+rVV10": 47.7, "r²SCAN": 47.6, "PBEsol": 42.9, "LDA": 37.2, "HSE06": 44.0}, {"member": "HfO2", "r²SCAN+rVV10": 65.1, "r²SCAN": 64.9, "PBEsol": 58.1, "LDA": 53.9, "HSE06": 57.8}, {"member": "ZrO2", "r²SCAN+rVV10": 30.9, "r²SCAN": 30.4, "PBEsol": 28.7, "LDA": 20.7, "HSE06": 29.1}], "agreement": {"margin": 2.0, "all methods": {"on_each_member's_sign": {"agree": 3, "disagree": 0}, "on_each_pair's_order": {"agree": 3, "disagree": 0}}, "r²SCAN against r²SCAN+rVV10": {"on_each_member's_sign": {"agree": 3, "disagree": 0}, "on_each_pair's_order": {"agree": 3, "disagree": 0}, "mean_difference": -0.267, "mean_absolute_difference_as_percent_of_the_mean_size": 0.6, "mean_absolute_difference_in_changes_between_members_as_percent_of_their_mean_size": 1.2}, "PBEsol against r²SCAN+rVV10": {"on_each_member's_sign": {"agree": 3, "disagree": 0}, "on_each_pair's_order": {"agree": 3, "disagree": 0}, "mean_difference": -4.67, "mean_absolute_difference_as_percent_of_the_mean_size": 9.7, "mean_absolute_difference_in_changes_between_members_as_percent_of_their_mean_size": 14.0}, "LDA against r²SCAN+rVV10": {"on_each_member's_sign": {"agree": 3, "disagree": 0}, "on_each_pair's_order": {"agree": 3, "disagree": 0}, "mean_difference": -10.6, "mean_absolute_difference_as_percent_of_the_mean_size": 22.2, "mean_absolute_difference_in_changes_between_members_as_percent_of_their_mean_size": 2.9}, "HSE06 against r²SCAN+rVV10": {"on_each_member's_sign": {"agree": 3, "disagree": 0}, "on_each_pair's_order": {"agree": 3, "disagree": 0}, "mean_difference": -4.27, "mean_absolute_difference_as_percent_of_the_mean_size": 8.9, "mean_absolute_difference_in_changes_between_members_as_percent_of_their_mean_size": 16.1}}}, {"quantity": "the barrier to uniform reversal across the cation planes, in meV per formula unit", "methods_and_checks": ["DFT, from structures that the learned potential PET-MAD proposed. Each semilocal functional has its own relaxations, and any other method is a single point on those of r²SCAN+rVV10. A film is a bulk cell, strained from its own composition's stress-free polar phase. A barrier is its top over the starting state, so it leaves out the larger climb from any lower structure on the way. Barriers have no measured values. The nearest checks against measurements follow, for r²SCAN+rVV10. The steepest slope of a uniform reversal's energy against its polarisation, on the route where it's least, against the coercive fields along c of (111) HfO2 films with Ce, Y or Zr: 7.7 times as large on 5 values (mark 50%). This missed our marks. Films switch by nuclei and moving walls."], "members": [{"member": "Hf0.5Zr0.5O2", "note": "Its own record lists a doubt. In LDA the band across the cation planes settled on another way than in r²SCAN+rVV10, so its top (126.5 meV per formula unit) isn't counted as this route's barrier.", "r²SCAN+rVV10": 132.7, "r²SCAN": 141.6, "PBEsol": 132.6, "HSE06": 155.9}, {"member": "HfO2", "r²SCAN+rVV10": 141.2, "r²SCAN": 152.8, "PBEsol": 139.3, "LDA": 136.7, "HSE06": 160.1}, {"member": "ZrO2", "note": "Its own record lists a doubt. In LDA, the reversed state of the route across the cation planes relaxed to a structure nearer to the tetragonal phase. In PBEsol the band across the cation planes settled on another way than in r²SCAN+rVV10, so its top (130.7 meV per formula unit) isn't counted as this route's barrier.", "r²SCAN+rVV10": 140.3, "r²SCAN": 149.2, "HSE06": 169.5}], "agreement": {"margin": 2.0, "all methods": {"on_each_member's_sign": {"agree": 3, "disagree": 0}, "on_each_pair's_order": {"agree": 2, "disagree": 1}}, "r²SCAN against r²SCAN+rVV10": {"on_each_member's_sign": {"agree": 3, "disagree": 0}, "on_each_pair's_order": {"agree": 2, "disagree": 0, "too_close_to_tell": 1}, "mean_difference": 9.8, "mean_absolute_difference_as_percent_of_the_mean_size": 7.1, "mean_absolute_difference_in_changes_between_members_as_percent_of_their_mean_size": 31.8}, "HSE06 against r²SCAN+rVV10": {"on_each_member's_sign": {"agree": 3, "disagree": 0}, "on_each_pair's_order": {"agree": 2, "disagree": 0, "too_close_to_tell": 1}, "mean_difference": 23.8, "mean_absolute_difference_as_percent_of_the_mean_size": 17.2, "mean_absolute_difference_in_changes_between_members_as_percent_of_their_mean_size": 121.2}, "PBEsol against r²SCAN+rVV10": {"on_each_member's_sign": {"agree": 2, "disagree": 0}, "on_each_pair's_order": {"agree": 1, "disagree": 0}, "mean_difference": -1.0, "mean_absolute_difference_as_percent_of_the_mean_size": 0.7, "mean_absolute_difference_in_changes_between_members_as_percent_of_their_mean_size": 21.2}}}, {"quantity": "the barrier on the lowest free path found, in meV per formula unit", "methods_and_checks": ["DFT, from structures that the learned potential PET-MAD proposed. Each semilocal functional has its own relaxations, and any other method is a single point on those of r²SCAN+rVV10. A film is a bulk cell, strained from its own composition's stress-free polar phase. A barrier is its top over the starting state, so it leaves out the larger climb from any lower structure on the way. On a free path the rows of atoms needn't reverse in step, so its barrier depends on the cell's size. The main method is r²SCAN+rVV10. The other methods have only the saddle that is highest in the main one. Barriers have no measured values. The nearest checks against measurements follow, for r²SCAN+rVV10. The steepest slope of a uniform reversal's energy against its polarisation, on the route where it's least, against the coercive fields along c of (111) HfO2 films with Ce, Y or Zr: 7.7 times as large on 5 values (mark 50%). This missed our marks. Films switch by nuclei and moving walls."], "members": [{"member": "Hf0.5Zr0.5O2", "note": "Its own record lists a doubt. In PET-MAD the free path passes through a structure 31 meV per formula unit below both polar states. The barrier that is given counts from the start, and the climb out of that structure is larger.", "r²SCAN+rVV10": 28.9, "r²SCAN": 28.3, "PBEsol": 27.2, "LDA": 30.6, "HSE06": 30.7}, {"member": "HfO2", "note": "Its own record lists a doubt. In PET-MAD the free path passes through a structure 37 meV per formula unit below both polar states. The barrier that is given counts from the start, and the climb out of that structure is larger.", "r²SCAN+rVV10": 30.0, "r²SCAN": 29.2, "PBEsol": 27.9, "LDA": 31.1, "HSE06": 30.9}, {"member": "ZrO2", "r²SCAN+rVV10": 20.1, "r²SCAN": 20.2, "PBEsol": 19.5, "LDA": 19.2, "HSE06": 18.6}], "agreement": {"margin": 2.0, "all methods": {"on_each_member's_sign": {"agree": 3, "disagree": 0}, "on_each_pair's_order": {"agree": 2, "disagree": 0, "too_close_to_tell": 1}}, "r²SCAN against r²SCAN+rVV10": {"on_each_member's_sign": {"agree": 3, "disagree": 0}, "on_each_pair's_order": {"agree": 2, "disagree": 0, "too_close_to_tell": 1}, "mean_difference": -0.433, "mean_absolute_difference_as_percent_of_the_mean_size": 1.9, "mean_absolute_difference_in_changes_between_members_as_percent_of_their_mean_size": 9.1}, "PBEsol against r²SCAN+rVV10": {"on_each_member's_sign": {"agree": 3, "disagree": 0}, "on_each_pair's_order": {"agree": 2, "disagree": 0, "too_close_to_tell": 1}, "mean_difference": -1.47, "mean_absolute_difference_as_percent_of_the_mean_size": 5.6, "mean_absolute_difference_in_changes_between_members_as_percent_of_their_mean_size": 15.2}, "LDA against r²SCAN+rVV10": {"on_each_member's_sign": {"agree": 3, "disagree": 0}, "on_each_pair's_order": {"agree": 2, "disagree": 0, "too_close_to_tell": 1}, "mean_difference": 0.633, "mean_absolute_difference_as_percent_of_the_mean_size": 4.7, "mean_absolute_difference_in_changes_between_members_as_percent_of_their_mean_size": 26.3}, "HSE06 against r²SCAN+rVV10": {"on_each_member's_sign": {"agree": 3, "disagree": 0}, "on_each_pair's_order": {"agree": 2, "disagree": 0, "too_close_to_tell": 1}, "mean_difference": 0.4, "mean_absolute_difference_as_percent_of_the_mean_size": 5.3, "mean_absolute_difference_in_changes_between_members_as_percent_of_their_mean_size": 33.3}}}, {"quantity": "the polarisation that reverses by the tetragonal structure, in μC/cm²", "methods_and_checks": ["DFT, from structures that the learned potential PET-MAD proposed. Each semilocal functional has its own relaxations, and any other method is a single point on those of r²SCAN+rVV10. A film is a bulk cell, strained from its own composition's stress-free polar phase. The nearest checks against measurements follow, for r²SCAN+rVV10. The polarisation by the tetragonal route, against spontaneous ones inferred from Y-doped HfO2 films: 12% off on 3 values (mark 20%). This met our marks. That polarisation, against √3 times the remanent one of (111) HfO2 films with Ce, Y or Zr: 2.1 times as large on 5 values (mark 20%); the changes are 46% off; 2 of 2 go the right way. This missed our marks. A remanent value counts only the part of a film that is polar and switches."], "members": [{"member": "Hf0.5Zr0.5O2", "r²SCAN+rVV10": 54.0, "r²SCAN": 52.7, "PBEsol": 54.2, "LDA": 55.1}, {"member": "HfO2", "r²SCAN+rVV10": 54.4, "r²SCAN": 53.0, "PBEsol": 54.6, "LDA": 56.0}, {"member": "ZrO2", "r²SCAN+rVV10": 52.3, "r²SCAN": 51.4, "PBEsol": 52.9, "LDA": 41.5}], "agreement": {"margin": 0.3, "all methods": {"on_each_member's_sign": {"agree": 3, "disagree": 0}, "on_each_pair's_order": {"agree": 2, "disagree": 0, "too_close_to_tell": 1}}, "r²SCAN against r²SCAN+rVV10": {"on_each_member's_sign": {"agree": 3, "disagree": 0}, "on_each_pair's_order": {"agree": 2, "disagree": 0, "too_close_to_tell": 1}, "mean_difference": -1.2, "mean_absolute_difference_as_percent_of_the_mean_size": 2.2, "mean_absolute_difference_in_changes_between_members_as_percent_of_their_mean_size": 23.8}, "PBEsol against r²SCAN+rVV10": {"on_each_member's_sign": {"agree": 3, "disagree": 0}, "on_each_pair's_order": {"agree": 3, "disagree": 0}, "mean_difference": 0.333, "mean_absolute_difference_as_percent_of_the_mean_size": 0.6, "mean_absolute_difference_in_changes_between_members_as_percent_of_their_mean_size": 19.0}, "LDA against r²SCAN+rVV10": {"on_each_member's_sign": {"agree": 3, "disagree": 0}, "on_each_pair's_order": {"agree": 3, "disagree": 0}, "mean_difference": -2.7, "mean_absolute_difference_as_percent_of_the_mean_size": 8.4, "mean_absolute_difference_in_changes_between_members_as_percent_of_their_mean_size": 590.5}}}, {"quantity": "the polarisation that reverses across the cation planes, in μC/cm²", "methods_and_checks": ["DFT, from structures that the learned potential PET-MAD proposed. Each semilocal functional has its own relaxations, and any other method is a single point on those of r²SCAN+rVV10. A film is a bulk cell, strained from its own composition's stress-free polar phase. The nearest checks against measurements follow, for r²SCAN+rVV10. The polarisation by the tetragonal route, against spontaneous ones inferred from Y-doped HfO2 films: 12% off on 3 values (mark 20%). This met our marks. That polarisation, against √3 times the remanent one of (111) HfO2 films with Ce, Y or Zr: 2.1 times as large on 5 values (mark 20%); the changes are 46% off; 2 of 2 go the right way. This missed our marks. A remanent value counts only the part of a film that is polar and switches."], "members": [{"member": "Hf0.5Zr0.5O2", "r²SCAN+rVV10": 65.2, "r²SCAN": 66.1, "PBEsol": 65.6, "LDA": 66.5}, {"member": "HfO2", "r²SCAN+rVV10": 66.2, "r²SCAN": 67.1, "PBEsol": 66.4, "LDA": 67.0}, {"member": "ZrO2", "note": "Its own record lists a doubt. In LDA, the reversed state of the route across the cation planes relaxed to a structure nearer to the tetragonal phase.", "r²SCAN+rVV10": 68.2, "r²SCAN": 68.4, "PBEsol": 68.2}], "agreement": {"margin": 0.3, "all methods": {"on_each_member's_sign": {"agree": 3, "disagree": 0}, "on_each_pair's_order": {"agree": 3, "disagree": 0}}, "r²SCAN against r²SCAN+rVV10": {"on_each_member's_sign": {"agree": 3, "disagree": 0}, "on_each_pair's_order": {"agree": 3, "disagree": 0}, "mean_difference": 0.667, "mean_absolute_difference_as_percent_of_the_mean_size": 1.0, "mean_absolute_difference_in_changes_between_members_as_percent_of_their_mean_size": 23.3}, "PBEsol against r²SCAN+rVV10": {"on_each_member's_sign": {"agree": 3, "disagree": 0}, "on_each_pair's_order": {"agree": 3, "disagree": 0}, "mean_difference": 0.2, "mean_absolute_difference_as_percent_of_the_mean_size": 0.3, "mean_absolute_difference_in_changes_between_members_as_percent_of_their_mean_size": 13.3}, "LDA against r²SCAN+rVV10": {"on_each_member's_sign": {"agree": 2, "disagree": 0}, "on_each_pair's_order": {"agree": 1, "disagree": 0}, "mean_difference": 1.05, "mean_absolute_difference_as_percent_of_the_mean_size": 1.6, "mean_absolute_difference_in_changes_between_members_as_percent_of_their_mean_size": 50.0}}}]}